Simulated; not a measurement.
{"formula": "HfP2O6F2", "space_group": "P-3m1", "property": "one free layer's structure and bands, and the energy to peel it off the crystal", "method": {"name": "r²SCAN+rVV10, with HSE06 for the gap that is marked so", "program": "dft", "known_error": "In our tests its exfoliation energies lay within the wide scatter of measurements for three crystals and 35% under the one measurement for a fourth, the gaps of 11 monolayers were on average a fifth narrower than tunnelling spectra give on a substrate (which itself narrows them), and the ionisation energies of three dichalcogenides were within 0.15 eV of the usual values on a substrate, so that with the narrow gaps their affinities came out 0.4 to 0.6 eV too large, while wide-gap BN's ionisation energy was 1.5 eV too small. Those tests were all without HSE06."}, "notes": ["The layer's other figures leave out spin–orbit coupling.", "The shortest contact between the crystal's layers is O–F.", "The layer was relaxed with about 14 Å of vacuum between its images, keeping its symmetry, and wasn't tested for distortions or unstable vibrations. Its cell is converged to about 0.3% by its stress, with any steps made between relaxations in fixed cells.", "The space group and the ground state are the bulk crystal's, as are the sizes of the errors in the later notes, though their warnings about the method hold for the layer too.", "The remaining notes are on the crystal's structure and ground state.", "The gap in r²SCAN+rVV10 is typically 20 to 30% too narrow, by our tests."], "caution": "Some of these results are doubtful; see the notes after them.", "values": {"exfoliation_energy_meV_per_Å2": 17.4, "exfoliation_energy_meV_per_atom": 40, "layer_band_gap_eV": 5.58, "layer_gap_is_direct": true, "layer_valence_top_at": "Γ", "layer_conduction_bottom_at": "Γ", "layer_band_gap_hse06_eV": 6.82, "layer_band_gap_with_spin_orbit_eV": 5.54, "layer_ionisation_energy_eV": 8.3, "layer_electron_affinity_eV": 2.72, "layer_magnetic_order": "none", "layer_thickness_between_outermost_nuclei_Å": 6.27, "layer_strain_when_freed_percent": -0.3, "layer_spacing_in_the_crystal_Å": 5.72, "shortest_contact_between_layers_Å": 3.07}, "structure": {"free_layer": {"layer_group_in_its_standard_setting": "p-3m1", "cell": {"a": 5.416, "b": 5.416, "gamma": 120.0}, "columns": ["element", "x", "y", "height_Å"], "atoms": [["Hf", 0.0, 0.0, 0.0], ["P", 0.3333, 0.6667, -1.596], ["P", 0.6667, 0.3333, 1.596], ["O", 0.1786, 0.3572, -1.183], ["O", 0.1786, 0.8214, -1.183], ["O", 0.6428, 0.8214, -1.183], ["O", 0.3572, 0.1786, 1.183], ["O", 0.8214, 0.1786, 1.183], ["O", 0.8214, 0.6428, 1.183], ["F", 0.3333, 0.6667, -3.135], ["F", 0.6667, 0.3333, 3.135]], "relaxed_in": "r²SCAN+rVV10"}, "bulk_crystal": {"cell": {"a": 5.431, "c": 5.721}, "sites": [["Hf", "1a", 0, 0, 0], ["P", "2d", "1/3", "2/3", 0.275], ["O", "6i", 0.1788, 0.8212, 0.2051], ["F", "2d", "1/3", "2/3", 0.5457]], "relaxed_in": "r²SCAN+rVV10", "starting_structure": "a calculated one, made by putting other elements into a structure from the Materials Project or the Crystallography Open Database and relaxing it with the learned potential PET-OMat"}}, "ground_state": {"method": "r²SCAN+rVV10", "program": "dft", "energy_above_hull_meV_per_atom": 0, "magnetic_order": "none"}, "notes_on_the_results": {"notes": ["Where the edges lie is less sure than the gap, since other valleys may come close.", "In HSE06, by the DFT code, at the same positions and without spin–orbit coupling, the layer's gap is 6.82 eV, direct or nearly so. The crystal's gap in HSE06 is 6.71 eV.", "In the DFT code's r²SCAN+rVV10, the layer's gap is 5.54 eV with spin–orbit coupling and 5.58 eV without."]}, "run_times": {"this_property": ["r²SCAN+rVV10 single point, 8 runs (11 atoms): from 7 s (5×5×5 k-mesh) to 10 s (16 k-points, cell with vacuum) on 4 vCPUs (AMD EPYC), summing to 64 s.", "r²SCAN+rVV10 relaxation in a fixed cell, 3 runs (11 atoms, 25 k-points, cell with vacuum): from 12 s (7 steps) to 19 s (5 steps) on 4 vCPUs (AMD EPYC), summing to 44 s.", "r²SCAN+rVV10 single point with band energies, 2 runs (11 atoms, 25 k-points, bands at 33 k-points, cell with vacuum): 8 s each on 16 vCPUs (AMD EPYC).", "r²SCAN+rVV10 single point with band energies, 2 runs (11 atoms, 25 k-points, bands at 8 k-points, cell with vacuum): 12 to 13 s each on 4 vCPUs (AMD EPYC).", "HSE06 single point with band energies (11 atoms, 16 k-points, bands at 2 k-points, cell with vacuum): 18 s on 16 vCPUs (AMD EPYC).", "HSE06 single point (11 atoms, 48 k-points): 7 s on 16 vCPUs (AMD EPYC).", "r²SCAN+rVV10+SOC single point with band energies (11 atoms, 16 k-points, bands at 7 k-points, cell with vacuum): 10 s on 16 vCPUs (AMD EPYC).", "Together these used 22 vCPU-minutes."]}}